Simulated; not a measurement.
{"formula": "TlPdPS4", "space_group": "I4/mcm", "property": "refractive index and optical absorption", "method": {"name": "r²SCAN+rVV10 by independent particles, moved to HSE06's gap, without excitons, local fields, phonons or spin–orbit coupling", "program": "dft", "known_error": "In our tests on 54 crystals with direct gaps over 1.2 eV, it missed the refractive index measured below the gap by 3% on average, while Abbe numbers were about a quarter too high, and absorption near the edge was often only half the measured."}, "notes": ["If p, d or f levels of Tl form a band edge, spin–orbit coupling mixes them, which can brighten a weak or forbidden transition, though not one that parity forbids.", "The onsets share the error of HSE06's gap. In our tests on nine compounds of Pd, Pt or Ir without moments, none an oxide, fluoride or chloride, HSE06 missed the measured gap by 0.3 eV on average, either way.", "Coordinates of k are in the reciprocal axes of the conventional cell.", "The remaining notes are on the crystal's structure and ground state.", "The gap in r²SCAN+rVV10 is typically 20 to 30% too narrow, by our tests."], "values": {"refractive_index_at_long_wavelengths": 2.39, "electronic_permittivity": 5.72, "refractive_index_at_589_nm": 2.6, "refractive_index_at_589_nm_by_polarisation": {"across c": 2.41, "along c": 2.93}, "birefringence_at_long_wavelengths": 0.366, "birefringence_at_589_nm": 0.518, "abbe_number": null, "onset_of_direct_absorption_at_1_per_μm_eV": 2.41, "onset_above_band_gap_eV": 0.47, "onset_of_direct_absorption_at_10_per_μm_eV": 3.09, "direct_absorption_at_589_nm_per_μm": 0, "efficiency_of_an_ideal_solar_cell_0.5_μm_thick_by_direct_absorption_percent": 10.7}, "structure": {"cell": {"a": 7.792, "c": 12.306}, "sites": [["Tl", "4a", 0, 0, 0.25], ["Pd", "4d", 0, 0.5, 0], ["P", "4b", 0, 0.5, 0.25], ["S", "16l", 0.1413, 0.6413, 0.141]], "relaxed_in": "r²SCAN+rVV10", "starting_structure": "a calculated one, made by putting other elements into a structure from the Materials Project or the Crystallography Open Database and relaxing it with the learned potential PET-OMat"}, "ground_state": {"method": "r²SCAN+rVV10", "program": "dft", "energy_above_hull_meV_per_atom": 11, "magnetic_order": "none"}, "notes_on_the_results": {"notes": ["Every transition is moved up by 0.70 eV, which makes the least direct gap 2.33 eV, as in HSE06. The band gap in HSE06 is 1.94 eV, and without phonons nothing is absorbed between the two.", "The transition across r²SCAN+rVV10's least direct gap, at the zone-boundary point k = (0.5, 0.5, 0), is forbidden or nearly so: its Kane energy 2|p|²/m is under 0.01 eV. The first transition at that point whose mean Kane energy is 1 eV or more lies 1.04 eV higher.", "The polarisations' onsets lie close together: their spread, from where one reaches 1 per μm to where all do, is 0.02 eV.", "Up to 9 eV, the mean ε₂, smoothed by 0.1 eV, has peaks of 5.9 at 4.0 eV and 7.7 at 5.6 eV.", "The mean index rises by 0.2024 from 656 to 486 nm, for an Abbe number of 7.9, which doesn't count, since the crystal absorbs at or near those wavelengths.", "Sunlight (AM1.5G) offers 16.0 mA/cm² above the band gap of 1.94 eV, of which a film 500 nm thick on a mirror, with no reflection at its front, absorbs 7.2 by direct transitions. With only the radiative loss of a perfect absorber with that gap, a film's efficiency would be 10.7%. With so indirect a gap a real film also absorbs with a phonon's help, as silicon does, and could be far more efficient.", "Spin–orbit coupling, which is left out, narrows the band gap by 0.05 eV, but hardly changes the least direct one."]}, "run_times": {"this_property": ["HSE06 single point with band energies (14 atoms, 75 k-points, bands at 3 k-points): 15 s on 16 vCPUs (AMD EPYC).", "r²SCAN+rVV10 single point with independent-particle optics (14 atoms, 75 k-points, 138 bands, k·p interpolation between the k-points): 62 s on 4 vCPUs (Intel Xeon).", "r²SCAN+rVV10 single point with independent-particle optics (14 atoms, 75 k-points, 1 k-point for the optics, 36 empty bands): 37 s on 4 vCPUs (Intel Xeon).", "Together these used 11 vCPU-minutes."]}}